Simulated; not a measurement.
{"formula": "Th3CmO8", "space_group": "R-3m", "property": "magnetic ground state among collinear orders", "method": {"name": "r²SCAN", "program": "dft", "known_error": "On compounds of Ce, Yb and the actinides in our tests, it told rightly whether a magnet has a net moment or is an antiferromagnet in 29 of 41, and gave moments to 30 of 43 that have no magnetic order."}, "notes": ["The moments are spins alone, and a site's is that within a sphere whose radius is about 0.4 of its atom's shortest bond.", "A label such as O2 counts that element's sites, in the structure's order.", "The values with spin–orbit coupling rest on a further run, with no atom moved and the spins started along c. All the others leave it out.", "The polarisation is averaged over about 0.1 eV.", "Nearly all the compounds of Cm from which the hull is built are copies of like elements' compounds, so a missing competing phase is likelier than usual.", "A partly filled 5f shell has several states in r²SCAN, and a calculation can end in one that is up to 0.1 eV per atom above the lowest, with another gap and another ranking of the magnetic orders.", "The moments on curium are the spins alone, without the orbital moment, which opposes the spin and is usually as large or larger. The real moments on curium, and their order, may be quite different, or they may vanish.", "r²SCAN can choose the wrong magnetic order in a metal."], "caution": "Some of these results are doubtful; see the notes after them.", "structure": {"cell": {"a": 3.932, "c": 38.493}, "sites": [["Th", "3a", 0, 0, 0], ["Th", "6c", 0, 0, 0.2486], ["Cm", "3b", 0, 0, 0.5], ["O", "6c", 0, 0, 0.0634], ["O", "6c", 0, 0, 0.1857], ["O", "6c", 0, 0, 0.3121], ["O", "6c", 0, 0, 0.439]], "relaxed_in": "r²SCAN", "starting_structure": "a guess, made by putting other elements into another crystal's structure, with its cell estimated from like compounds, by learned potentials and a fit to DFT's volumes"}, "values": {"magnetic_order": "ferromagnetic", "kind_of_order_is_decided_in_this_method": false, "net_moment_μB_per_formula_unit": 6.0, "magnetisation_T": 0.41, "site_moments_μB": {"Cm": 5.94, "O2": -0.17}, "spin_polarisation_at_fermi_level_percent": 100, "whole_band_gap_of_the_insulating_spin_eV": 3.72, "with_spin_orbit": {"sizes_of_spin_moments_μB": {"Cm": 5.67, "O": {"from": 0.0, "to": 0.14}}, "net_spin_moment_μB_per_formula_unit": 5.82}, "without_it_on_the_same_k_points": {"sizes_of_spin_moments_μB": {"Cm": 5.94, "O": {"from": 0.0, "to": 0.17}}, "net_spin_moment_μB_per_formula_unit": 6.0}, "list_of_orders": [{"order": "parallel spins", "energy_meV_per_magnetic_atom": 0}, {"order": "spins opposed in none of the Cm–Cm pairs at 3.93 Å, none at 6.81 Å and all at 13.03 Å", "energy_meV_per_magnetic_atom": 0.0}, {"order": "spins opposed in 2/3 of the Cm–Cm pairs at 3.93 Å, 2/3 at 6.81 Å and 2/3 at 13.03 Å", "energy_meV_per_magnetic_atom": 27}, {"order": "spins opposed in 1/3 of the Cm–Cm pairs at 3.93 Å, 2/3 at 6.81 Å and 1/6 at 13.03 Å", "energy_meV_per_magnetic_atom": 27}]}, "ground_state": {"method": "r²SCAN", "program": "dft", "energy_above_hull_meV_per_atom": 13}, "notes_on_the_results": {"notes": ["By their coarse meshes of k-points, the list's energies can be several meV off.", "The magnetic order is undecided, since the lowest states are too close to rank with confidence. One of them has opposed spins and no net moment, and the values are for another.", "This is the lowest state found from six collinear starts. The list's distances and energies, per Cm, are from rougher runs with fewer k-points, on the structure relaxed from parallel spins. With the full k-points, and relaxed only where that promised a gain, the best other state lies within 0.1 meV per Cm of it. The list leaves out further states, from +27 up.", "The ground state's Fermi level lies about 0.9 eV below a gap of about 2.2 eV, with 1 hole between them for every 12 atoms. It is a half-metal, with its gap in the minority spin. r²SCAN puts the filled 5f levels of curium too high and the empty ones too low, which can close a gap, and then makes its magnetic order and spin polarisation unreliable. Such salts are usually insulators, so the real crystal may well have a gap."]}}